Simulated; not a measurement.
{"series": "CF3C(O)CO* → CC(CF3)O* + O*, on the clean faces of conductors", "what_changes": "the face", "about": "These values are gathered from the members' own records, and the series may have further members that aren't given here. A pair of members is compared in the methods that have both. The methods disagree on it if two put it in opposite orders, each by more than any stated margin, and it's otherwise too close to tell if one is within that margin. Signs are counted likewise. A percentage is null where the mean size is within the margin. Agreement between methods doesn't show that they're right.", "quantities": [{"quantity": "the reaction's energy, in eV", "methods_and_checks": ["Plane-wave PAW DFT. rev-vdW-DF2 made the structures and vibrations, from starts that learned potentials proposed, and r²SCAN+rVV10, optB88-vdW and RPBE are single points on those structures. optB88-vdW is close kin to rev-vdW-DF2, so their agreement shows little, and RPBE has no dispersion, so it binds large fragments too weakly. A star marks what is adsorbed. Each fragment is alone in its cell on a clean face, where a film that grows is crowded and rough. Energies are electronic, with no zero-point energy unless they say so. Against 9 binding energies of H, O and small molecules on Ru, Rh and Ir, derived from measurements, the mean absolute error was 0.33 eV (29% of the mean size) in rev-vdW-DF2, 0.49 (43%) in r²SCAN+rVV10, 0.33 (29%) in optB88-vdW and 0.29 (25%) in RPBE. In rev-vdW-DF2, all of them were too strong. RPBE's error is mostly that of NH₃ and two alkanes, which it binds too weakly or not at all. In rev-vdW-DF2, 7 differences between them of over 0.2 eV (0.61 on average) were 25% off, and 100% had the right sign. So rev-vdW-DF2 missed our pass mark (0.2 eV and 25%, with differences under 50% off and 85% right in sign). Trends between faces are barely tested. No measured case had a halogen, a precursor or a large ligand, or was on Mo or a compound."], "members": [{"member": "Ir(100)", "rev-vdW-DF2": 0.01, "r²SCAN+rVV10": -0.03, "optB88-vdW": 0.06, "RPBE": 0.06}, {"member": "Rh(211)", "rev-vdW-DF2": -0.5, "r²SCAN+rVV10": -0.57, "optB88-vdW": -0.45, "RPBE": -0.39}], "agreement": {"margin": 0.05, "all methods but RPBE": {"on_each_member's_sign": {"agree": 1, "disagree": 0, "too_close_to_tell": 1}, "on_each_pair's_order": {"agree": 1, "disagree": 0}}, "all methods": {"on_each_member's_sign": {"agree": 1, "disagree": 0, "too_close_to_tell": 1}, "on_each_pair's_order": {"agree": 1, "disagree": 0}}, "r²SCAN+rVV10 against rev-vdW-DF2": {"on_each_member's_sign": {"agree": 1, "disagree": 0, "too_close_to_tell": 1}, "on_each_pair's_order": {"agree": 1, "disagree": 0}, "mean_difference": -0.055, "mean_absolute_difference_as_percent_of_the_mean_size": 21.6, "mean_absolute_difference_in_changes_between_members_as_percent_of_their_mean_size": 5.9}, "optB88-vdW against rev-vdW-DF2": {"on_each_member's_sign": {"agree": 1, "disagree": 0, "too_close_to_tell": 1}, "on_each_pair's_order": {"agree": 1, "disagree": 0}, "mean_difference": 0.05, "mean_absolute_difference_as_percent_of_the_mean_size": 19.6, "mean_absolute_difference_in_changes_between_members_as_percent_of_their_mean_size": 0.0}, "RPBE against rev-vdW-DF2": {"on_each_member's_sign": {"agree": 1, "disagree": 0, "too_close_to_tell": 1}, "on_each_pair's_order": {"agree": 1, "disagree": 0}, "mean_difference": 0.08, "mean_absolute_difference_as_percent_of_the_mean_size": 31.4, "mean_absolute_difference_in_changes_between_members_as_percent_of_their_mean_size": 11.8}}}, {"quantity": "the barrier, as the rise from the reactants to the highest of them, the top and the products, in eV", "methods_and_checks": ["Plane-wave PAW DFT. rev-vdW-DF2 made the structures and vibrations, from starts that learned potentials proposed, and r²SCAN+rVV10, optB88-vdW and RPBE are single points on those structures. optB88-vdW is close kin to rev-vdW-DF2, so their agreement shows little, and RPBE has no dispersion, so it binds large fragments too weakly. A star marks what is adsorbed. Each fragment is alone in its cell on a clean face, where a film that grows is crowded and rough. Energies are electronic, with no zero-point energy unless they say so. Against 15 barriers of small molecules on Ru, Rh, Ir and NiAl, derived from measurements (three are those of functionals that match molecular beams, one of them RPBE), the mean absolute error was 0.41 eV (46% of the mean size) in rev-vdW-DF2, 0.50 (55%) in r²SCAN+rVV10, 0.35 (39%) in optB88-vdW and 0.16 (18%) in RPBE. On average rev-vdW-DF2 put the 7 from the gas 0.56 eV (77%) too low, the 5 splittings on the surface 0.29 eV (31%) too low and the 3 recombinations 0.28 eV (22%) too high. In rev-vdW-DF2, 29 differences between them of over 0.2 eV (0.87 on average) were 58% off, and 86% had the right sign. So rev-vdW-DF2 missed our pass mark (0.2 eV and 25%, with differences under 50% off and 85% right in sign). RPBE met it. Trends between faces are barely tested. No measured case had a halogen, a precursor or a large ligand, or was on Mo or a silicide."], "members": [{"member": "Ir(100)", "rev-vdW-DF2": 0.92, "r²SCAN+rVV10": 0.96, "optB88-vdW": 0.95, "RPBE": 1.06}, {"member": "Rh(211)", "rev-vdW-DF2": 0.7, "r²SCAN+rVV10": 0.72, "optB88-vdW": 0.74, "RPBE": 0.93}], "agreement": {"margin": 0.05, "all methods but RPBE": {"on_each_member's_sign": {"agree": 2, "disagree": 0}, "on_each_pair's_order": {"agree": 1, "disagree": 0}}, "all methods": {"on_each_member's_sign": {"agree": 2, "disagree": 0}, "on_each_pair's_order": {"agree": 1, "disagree": 0}}, "r²SCAN+rVV10 against rev-vdW-DF2": {"on_each_member's_sign": {"agree": 2, "disagree": 0}, "on_each_pair's_order": {"agree": 1, "disagree": 0}, "mean_difference": 0.03, "mean_absolute_difference_as_percent_of_the_mean_size": 3.7, "mean_absolute_difference_in_changes_between_members_as_percent_of_their_mean_size": 9.1}, "optB88-vdW against rev-vdW-DF2": {"on_each_member's_sign": {"agree": 2, "disagree": 0}, "on_each_pair's_order": {"agree": 1, "disagree": 0}, "mean_difference": 0.035, "mean_absolute_difference_as_percent_of_the_mean_size": 4.3, "mean_absolute_difference_in_changes_between_members_as_percent_of_their_mean_size": 4.5}, "RPBE against rev-vdW-DF2": {"on_each_member's_sign": {"agree": 2, "disagree": 0}, "on_each_pair's_order": {"agree": 1, "disagree": 0}, "mean_difference": 0.185, "mean_absolute_difference_as_percent_of_the_mean_size": 22.8, "mean_absolute_difference_in_changes_between_members_as_percent_of_their_mean_size": 40.9}}}]}